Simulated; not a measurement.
{"formula": "Zn2NiAsO6", "space_group": "C2/c", "property": "dielectric response", "method": {"name": "r²SCAN+U (U = 2.4 eV on Ni) finite displacements for the vibrations and the Born charges, by forces and Berry phases, and HSE06 perturbation theory for the electronic permittivity, at 0 K, in its magnetic order", "program": "dft", "known_error": "In our tests of this method on magnetic insulators in which HSE06 gave a value, most of them with a U, the electronic permittivity was typically 5% from the measured one (12 crystals, whose mean errors reached 10%), and the static one typically 7% (15, many measured at room temperature, whose mean errors reached 21%)."}, "notes": ["Perturbation theory here doesn't take r²SCAN with spin, so the electronic permittivity is HSE06's, on the same structure.", "The indices and the reflectance, at normal incidence, hold well below the gap and above the vibrations, and the polarisability is by Clausius and Mossotti's relation. A single permittivity is a mean over directions, and the single index and the reflectance follow from the mean electronic permittivity. The principal indices are listed lowest first, and the birefringence is their spread.", "Tensors have x along a and y in the plane of a and b, and a Born tensor is that of the atom at its site's listed position, with a row for each direction of the field. An element's sites are numbered in the structure's order.", "The listed frequencies are harmonic, at Γ and transverse, with each degenerate set given once. Stability away from Γ wasn't calculated.", "The remaining notes are on the crystal's structure and ground state.", "In our tests on oxides, the gap in r²SCAN with a U missed measured ones by 0.5 eV on average, and was about as often too wide as too narrow.", "r²SCAN+U can choose the wrong magnetic order, or give one to a crystal that really has none."], "caution": "Some of these results are doubtful; see the notes after them.", "structure": {"cell": {"a": 9.446, "b": 8.492, "c": 5.14, "beta": 94.99}, "sites": [["Zn", "8f", 0.1855, 0.0987, 0.291], ["Ni", "4e", 0, 0.4162, 0.25], ["As", "4e", 0, 0.7582, 0.25], ["O", "8f", 0.0992, 0.2629, 0.0743], ["O", "8f", 0.1063, 0.4137, 0.6253], ["O", "8f", 0.1262, 0.1065, 0.6457]], "relaxed_in": "r²SCAN+U (U = 2.4 eV on Ni)", "starting_structure": "a calculated one from the Alexandria database"}, "values": {"static_permittivity": 11.5, "electronic_permittivity": 4.56, "ionic_permittivity": 6.91, "refractive_index": 2.13, "principal_refractive_indices": [1.946, 2.193, 2.253], "birefringence": 0.308, "reflectance_below_the_gap": 0.131, "electronic_polarisability_Å3_per_formula_unit": 13.3, "static_permittivity_tensor": [[11.3, 0, 0.3], [0, 11.6, 0], [0.3, 0, 11.5]], "electronic_permittivity_tensor": [[3.92, 0, -0.34], [0, 5.08, 0], [-0.34, 0, 4.68]], "born_charges_e": [{"site": "Zn", "mean": 2.4, "tensor": [[2.57, -0.04, 0.11], [-0.41, 2.57, 0.07], [-0.04, -0.06, 2.08]]}, {"site": "Ni", "mean": 2.04, "tensor": [[1.2, 0, -0.23], [0, 2.34, 0], [-0.12, 0, 2.59]]}, {"site": "As", "mean": 4.57, "tensor": [[3.15, 0, -0.55], [0, 5.04, 0], [0.8, 0, 5.52]]}, {"site": "O1", "mean": -1.8, "tensor": [[-1.24, 0.43, -0.2], [0.6, -1.79, -0.21], [-0.2, -0.46, -2.37]]}, {"site": "O2", "mean": -1.73, "tensor": [[-1.67, 0.17, 0], [0.43, -1.81, -0.15], [-0.3, 0.17, -1.7]]}, {"site": "O3", "mean": -2.18, "tensor": [[-1.83, 0.67, 0.49], [0.86, -2.67, -0.31], [0.2, 0.02, -2.06]]}], "infrared_active_frequencies_cm-1": [123, 149, 151, 175, 194, 228, 236, 279, 294, 333, 337, 368, 380, 405, 438, 467, 505, 518, 553, 562, 592, 595, 608, 684, 698, 725, 736], "permittivity_that_each_adds": [0.01, 1.76, 0.17, 0.48, 0.01, 0.09, 0.58, 0.14, 0.13, 0.0, 0.03, 0.02, 0.22, 1.29, 0.02, 0.0, 0.45, 0.39, 0.39, 0.22, 0.03, 0.01, 0.22, 0.04, 0.04, 0.08, 0.09], "other_optical_frequencies_cm-1": [95, 128, 137, 150, 158, 167, 174, 226, 254, 266, 285, 298, 328, 331, 354, 407, 457, 460, 484, 485, 514, 542, 562, 587, 627, 628, 676, 688, 704, 742], "highest_polar_longitudinal_frequency_cm-1": 788}, "ground_state": {"method": "r²SCAN+U", "program": "dft", "energy_above_hull_meV_per_atom": 18, "magnetic_order": "antiferromagnetic"}, "notes_on_the_results": {"notes": ["Of the 6.91 that the ions add to the mean permittivity, 1.76 comes from the vibration at 149 cm⁻¹ (kinetic energy 64% O and 29% Zn), 1.29 from that at 405 cm⁻¹ (82% O and 10% As) and 0.58 from that at 236 cm⁻¹ (67% Zn, 16% O and 10% Ni). The polar vibrations' mean frequency, weighted by what each adds and taken over inverse squares, is 227 cm⁻¹.", "The lowest optical vibration's kinetic energy is 74% Zn, 13% As and 11% O, and the highest one's 97% O.", "Where the gap without exact exchange is narrow or closed, as it is here, HSE06's electronic permittivity can be far off.", "The structure's symmetry forbids piezoelectricity.", "For comparison, the crystal was relaxed again and calculated wholly in PBEsol, with a U of 6.2 eV on Ni. Its volume there is 0.4% larger. Its gap on the k-mesh is then 0.73 eV. That gives a mean electronic permittivity of 7.01 and a static one of 14.3, with the lowest vibration at 91 cm⁻¹. That relaxation, and any run in PBEsol with phonons or Berry phases, count in this record's times, but not in its values."]}, "run_times": {"this_property": ["r²SCAN+U finite-difference Γ-point phonons with their ground state (40 atoms, 60 k-points, spin-polarised): 15 min on 16 vCPUs (AMD EPYC).", "r²SCAN+U single point with Berry-phase polarisation, 31 runs (40 atoms, 160 k-points, spin-polarised): 50 s to 3.9 min each on 16 vCPUs (AMD EPYC), summing to 94 min.", "HSE06 single point (40 atoms, 24 k-points, spin-polarised): 17 min on 16 vCPUs (AMD EPYC).", "HSE06 DFPT permittivity and Born charges with their ground state (40 atoms, 24 k-points, further k-points of its own for the field's response, spin-polarised): 24 min on 32 vCPUs (AMD EPYC).", "PBEsol+U single point, 2 runs (40 atoms, 24 k-points, spin-polarised): 31 to 36 s each on 4 vCPUs (AMD EPYC).", "PBEsol+U single point, 2 runs (40 atoms, spin-polarised): 28 s (90 k-points) and 34 s (128 k-points) on 16 vCPUs (AMD EPYC).", "PBEsol+U search for the lowest filling of the orbitals (40 atoms, 6 k-points, spin-polarised, light settings): 21 s on 4 vCPUs (AMD EPYC).", "PBEsol+U relaxation (40 atoms, 54 k-points, spin-polarised, 6 steps): 39 s on 16 vCPUs (AMD EPYC).", "PBEsol+U single point with band energies, 2 runs (40 atoms, 90 k-points, spin-polarised): 53 s (bands at 35 k-points) and 64 s (bands at 130 k-points) on 16 vCPUs (AMD EPYC).", "PBEsol+U DFPT Γ-point phonons, permittivity and Born charges with their ground state (40 atoms, 90 k-points, further k-points of its own for the field's response, spin-polarised): 18 min on 16 vCPUs (AMD EPYC).", "Together these used 52 vCPU-hours."]}}